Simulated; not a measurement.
{"formula": "Ba3Al10TiO20", "space_group": "C2/m", "property": "band gap", "method": {"name": "HSE06, without phonons or spin–orbit coupling, but for the values that name the coupling", "program": "dft"}, "notes": ["Coordinates of k are in the reciprocal axes of the conventional cell."], "values": {"band_gap_eV": 5.11, "gap_type": "indirect", "valence_top_at": "zone-boundary point k = (1, 0, 0)", "conduction_bottom_at": "zone-boundary point k = (1, 0, −0.5)", "least_direct_gap_eV": 5.24, "least_direct_gap_at": "zone-boundary point k = (1, 0, −0.5)", "band_gap_with_spin_orbit_eV": 5.11}, "structure": {"cell": {"a": 15.604, "b": 11.39, "c": 4.982, "beta": 107.88}, "sites": [["Ba", "2a", 0, 0, 0], ["Ba", "4i", 0.2785, 0, 0.2514], ["Al", "4h", 0, 0.3637, 0.5], ["Al", "8j", 0.1366, 0.2863, 0.1637], ["Al", "8j", 0.1466, 0.1396, 0.6589], ["Ti", "2b", 0, 0.5, 0], ["O", "4i", 0.1061, 0, 0.5339], ["O", "4i", 0.4372, 0, 0.6066], ["O", "8j", 0.071, 0.3769, 0.8875], ["O", "8j", 0.0849, 0.2552, 0.4328], ["O", "8j", 0.1387, 0.1509, 0.0015], ["O", "8j", 0.2392, 0.3563, 0.3111]], "relaxed_in": "r²SCAN", "starting_structure": "a calculated one from the Materials Project"}, "ground_state": {"method": "r²SCAN", "program": "dft", "energy_above_hull_meV_per_atom": 9, "band_gap_eV": 3.76, "magnetic_order": "none"}, "notes_on_the_results": {"notes": ["Spin–orbit coupling doesn't change the gap in r²SCAN on this structure, and so is taken not to change HSE06's."], "on_the_method": {"known_error": "In our tests on 35 oxides of early transition metals to which it gave over 4 eV, HSE06's gap was always wider than the measured one, mostly an edge of absorption, by 1.0 eV on average."}}, "run_times": {"this_property": ["HSE06 single point with band energies (34 atoms, 18 k-points, bands at 5 k-points): 33 s on 16 vCPUs (AMD EPYC).", "r²SCAN+SOC single point with band energies (34 atoms, 24 k-points, with a search for the band edges over many further k-points): 41 s on 16 vCPUs (AMD EPYC).", "Together these used 20 vCPU-minutes.", "Of these, the runs added for a study of the band edges with spin–orbit coupling (methods run: r²SCAN+SOC) used 11 vCPU-minutes.", "A calculation may also rest on runs that weren't added for it."]}}